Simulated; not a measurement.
{"formula": "Y3Mg4Ag", "space_group": "P4/mmm", "property": "relaxed structure and formation energy", "method": {"name": "r²SCAN", "program": "dft", "known_error": "On alloys and other crystals with few anions or none in our tests, it missed measured formation enthalpies by 0.05 eV per atom and volumes by 1.5% on average. Its competing phases and elements may have used any of our builds. Put on one zero, their energies agreed within 0.13 meV per atom in nine of ten, but about one magnetic run in fifty ended in another state."}, "notes": ["The hull is built from a list of measured and predicted phases of these elements, in the same method. Most of those were relaxed by a learned potential and then loosely by DFT, which in a few left the potential's cell as it was.", "In our tests the cohesive energies of 22 transition metals missed by 0.4 eV per atom on average, and a compound carries its elements' errors in proportion.", "The states at the Fermi level are averaged over about 0.1 eV.", "A label such as Y1 counts that element's sites, in the structure's order.", "The formation energy is relative to hcp Y (ferromagnetic in r²SCAN, unlike the real metal; the moments lower that metal by about 40 meV per Y atom), hcp Mg and fcc Ag.", "Our list of phases has no other structure of this formula, so none was compared."], "caution": "Some of these results are doubtful; see the notes after them.", "values": {"formation_energy_eV_per_atom": -0.102, "energy_above_hull_meV_per_atom": 73, "cohesive_energy_eV_per_atom": 2.86, "band_gap_eV": 0.0, "states_at_fermi_level_per_eV_per_atom": 0.7, "unenhanced_sommerfeld_coefficient_mJ_per_K2_per_mol_of_atoms": 1.66, "density_g_per_cm3": 3.88, "volume_Å3_per_atom": 25.23, "magnetic_order": "ferromagnetic", "kind_of_order_is_decided_in_this_method": false, "net_moment_μB_per_formula_unit": 0.82, "dimensions_of_bonding": 3, "is_polar": false, "nearest_neighbours_Å": {"Mg–Ag": 2.97, "Y–Mg": 3.26}, "neighbours": {"Y1": "8 Mg at 3.27 Å and 4 Y at 3.63 Å", "Y2": "8 Mg (4 at 3.26 and 4 at 3.34 Å), 1 Ag at 3.62 Å and 4 Y at 3.63 Å", "Mg1": "8 Y (4 at 3.26 and 4 at 3.27 Å) and 4 Mg at 3.63 Å", "Mg2": "4 Ag at 2.97 Å, 5 Mg (1 at 2.98 and 4 at 3.63 Å) and 4 Y at 3.34 Å", "Ag": "8 Mg at 2.97 Å, 2 Y at 3.62 Å and 4 Ag at 3.63 Å"}, "lowest_mixture_of_other_formulas": [{"formula": "YMg2", "space_group": "P6_3/mmc", "share_of_atoms": 0.375, "formation_energy_eV_per_atom": -0.108, "structure_is_from": "the Materials Project"}, {"formula": "YMgAg", "space_group": "P-62m", "share_of_atoms": 0.375, "formation_energy_eV_per_atom": -0.284, "structure_is_from": "the Materials Project"}, {"formula": "YMg", "space_group": "Pm-3m", "share_of_atoms": 0.25, "formation_energy_eV_per_atom": -0.112, "structure_is_from": "the Materials Project"}], "energy_above_that_mixture_meV_per_atom": 73}, "structure": {"cell": {"a": 3.635, "c": 15.277}, "sites": [["Y", "1a", 0, 0, 0], ["Y", "2g", 0, 0, 0.2629], ["Mg", "2h", 0.5, 0.5, 0.1319], ["Mg", "2h", 0.5, 0.5, 0.4023], ["Ag", "1b", 0, 0, 0.5]], "relaxed_in": "r²SCAN", "before_relaxation": {"source": "a calculated one from the Alexandria database", "space_group": "P4/mmm", "cell": {"a": 3.662, "c": 15.073}, "sites": [["Y", "1a", 0, 0, 0], ["Y", "2g", 0, 0, 0.26], ["Mg", "2h", 0.5, 0.5, 0.1307], ["Mg", "2h", 0.5, 0.5, 0.3996], ["Ag", "1b", 0, 0, 0.5]]}}, "notes_on_the_results": {"notes": ["DFT reaches this structure both by itself and after a learned potential has taken the relaxation's first steps. No distortion of lower symmetry was looked for, except any that an order of spins or orbitals brings, so the crystal may be unstable against one.", "The magnetic order is undecided, since the lowest states are too close to rank with confidence. DFT often gives a metal weak moments that the real one lacks, so this one's may not be real."]}, "run_times": {"relaxation_and_ground_state": ["The learned potential PET-MAD, first guess at the structure, which DFT may not use (8 atoms): 10 s on 4 vCPUs (AMD EPYC).", "r²SCAN single point, 7 runs (8 atoms): from 10 s (256 k-points, light settings) to 57 s (484 k-points, spin-polarised) on 4 vCPUs, summing to 2.7 min.", "r²SCAN single point, 10 runs (16 atoms, 128 k-points, spin-polarised, light settings): 10 s to 1.7 min each on 16 vCPUs, summing to 4.9 min.", "r²SCAN relaxation, 2 runs (8 atoms, spin-polarised): 17 s (196 k-points, 4 steps) and 18 s (256 k-points, 6 steps) on 16 vCPUs.", "r²SCAN relaxation (8 atoms, 72 k-points, spin-polarised, 3 steps): 22 s on 4 vCPUs (AMD EPYC).", "r²SCAN single point with band energies (8 atoms, 484 k-points, bands at 123 k-points, spin-polarised): 20 s on 16 vCPUs (AMD EPYC).", "Together these used 1.8 vCPU-hours."]}}